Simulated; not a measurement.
{"material": "an amorphous solid of 66.7% SiO₂, 33.3% PbO by moles", "nominal_atomic_percent": {"O": 62.5, "Pb": 12.49, "Si": 25.01}, "how_its_cells_were_made": "The learned potential PET-MAD-S 1.6 cooled 6 melts of about 100 atoms (starting temperature 3900 to 4400 K) at 85 to 97 K/ps, with its pressure corrected to DFT's, to 45% of their starting temperature, and then to 300 K in a few ps. VASP, in r²SCAN+rVV10 without spin, then relaxed each glass's atoms and volume at 0 K. Springs kept the hot anions from pairing. So fast a quench leaves more disorder than a real glass has, and the composition may really crystallise or unmix.", "cell": "Number 4 of 6. One cell's values scatter about the glass's.", "atoms_in_the_cell": {"O": 63, "Pb": 13, "Si": 25}, "structure": {"method": "A learned potential's quench, last relaxed in r²SCAN+rVV10 by our DFT code.", "cubic_cell_side_angstrom": 11.872, "positions_angstrom": {"O": [[3.35, 5.2, 3.86], [3.47, 7.64, 4.88], [4.66, 0.25, 9.3], [5.91, 4.32, 4.26], [6.65, 6.72, 5.17], [2.45, 1.37, 6.02], [9.71, 5.17, 1.52], [11.78, 2.24, 4.38], [6.68, 2.82, 10.64], [10.82, 8.39, 5.33], [6.64, 5.62, 11.45], [3.69, 2.2, 10.79], [0.41, 0.61, 7.43], [4.82, 8.83, 1.51], [3.25, 11.36, 4.4], [5.07, 1.13, 5.52], [5.3, 1.32, 0.88], [2.94, 7.11, 2.21], [7.63, 2.9, 8.2], [10.84, 7.13, 9.71], [11.77, 6.11, 0.13], [4.7, 3.91, 0.67], [0.66, 11.66, 3.9], [5.53, 9.73, 8.49], [7.9, 0.67, 1.86], [2.51, 1.72, 8.57], [6.94, 11.47, 4.65], [3.73, 7.01, 11.68], [4.97, 2.77, 8.57], [1.49, 9.82, 5.69], [0.41, 4.91, 9.68], [0.95, 3.31, 7.07], [5.38, 6.19, 1.72], [8.26, 6.53, 9.54], [10.16, 0.12, 5.07], [9.56, 7.5, 7.46], [11.02, 2.52, 9.43], [1.97, 9.63, 3.0], [3.84, 2.76, 3.86], [6.49, 11.85, 7.36], [10.03, 4.5, 10.88], [8.69, 9.74, 6.24], [7.15, 4.15, 1.62], [10.95, 9.81, 7.62], [7.5, 1.89, 5.8], [9.6, 1.62, 0.23], [3.92, 11.22, 6.96], [5.88, 7.5, 9.82], [9.11, 2.87, 2.66], [8.31, 5.19, 3.72], [2.05, 9.07, 0.17], [6.14, 4.96, 9.02], [1.17, 6.78, 3.94], [3.54, 8.8, 9.8], [11.76, 3.52, 0.79], [10.06, 5.0, 8.34], [9.76, 2.73, 6.64], [4.14, 4.29, 6.19], [2.76, 2.09, 1.28], [1.55, 7.23, 10.19], [4.45, 7.45, 7.62], [7.78, 4.52, 6.14], [10.54, 0.7, 2.55]], "Pb": [[6.13, 1.79, 3.01], [3.43, 10.52, 1.39], [11.27, 4.01, 5.66], [1.17, 10.41, 7.92], [1.81, 3.26, 2.85], [0.61, 8.12, 2.03], [5.4, 8.41, 5.63], [11.74, 1.66, 11.4], [0.85, 7.6, 6.01], [9.98, 0.38, 7.34], [7.25, 0.81, 11.44], [8.8, 10.33, 4.13], [3.64, 5.18, 8.02]], "Si": [[3.65, 0.39, 5.69], [4.31, 4.1, 4.62], [10.82, 4.75, 0.42], [4.11, 2.37, 0.48], [2.8, 6.7, 3.8], [1.5, 1.83, 7.27], [1.79, 10.58, 4.3], [9.99, 8.88, 6.65], [4.31, 7.34, 1.31], [6.76, 6.16, 9.96], [6.57, 0.57, 5.84], [9.31, 1.46, 1.81], [8.58, 4.37, 2.37], [9.65, 6.55, 8.74], [8.2, 3.07, 6.69], [7.12, 5.26, 4.84], [2.7, 8.06, 10.97], [11.25, 0.77, 4.05], [3.94, 1.73, 9.3], [5.94, 4.93, 0.86], [10.84, 4.09, 9.49], [6.41, 3.32, 9.17], [5.16, 11.23, 8.04], [0.22, 6.36, 10.4], [4.83, 8.33, 8.91]]}}, "density": {"method": "The volume that VASP's r²SCAN+rVV10 gave after the learned potential's quench.", "known_error": "It was 4% from the measured density (root mean square) in 45 oxide glasses and dense films.", "g_per_cm3": 4.37}, "thermal_conductivity": {"method": "Calculated by the harmonic theory of Allen and Feldman, in r²SCAN+rVV10 without spin, by our plane-wave PAW DFT code. That relaxed the cell's atoms again at its volume, to 0.003 eV/Å, and found its force constants by perturbation theory, at 500 eV and Γ. They were interpolated to 4×4×4 wavevectors, with the long-ranged forces of the Born charges. A mode's diffusivity sums its couplings to the others by the heat flux, and we gave that sum's delta function a Gaussian's standard deviation of 1.3 meV, which is four spacings of the lower half of the modes. The modes have Bose–Einstein statistics, and the structure is frozen at every temperature. Anharmonicity, the long free paths of sound waves, any electrons' heat and a film's interfaces are left out.", "known_error": "It usually reads low, and it failed its check on films. For about 55 bulk oxide glasses at room temperature, it gave a median 0.8 of the measured value, and 0.65 to 1.1 for eight in ten. About a quarter of those were measured as diffusivities, which we multiplied by our own heat capacities. For 19 oxide and nitride films the median was 0.8 too, but that range was 0.5 to 1.6, and it predicted the changes between one laboratory's films no better than assuming none. In–Zn and In–Ga–Zn oxides read 0.45 to 0.75, and no oxide of Hf or Zr could be checked. Other temperatures are nearly unchecked, and the cold values can be much lower still, as Si₃N₄'s was at 100 K.", "at_300_k_w_per_m_k": 0.428, "along_x_y_and_z_at_300_k_w_per_m_k": [0.449, 0.407, 0.429], "by_temperature_w_per_m_k": {"100 K": 0.222, "150 K": 0.299, "200 K": 0.355, "250 K": 0.396, "300 K": 0.428, "400 K": 0.474, "500 K": 0.503, "600 K": 0.522}}, "dielectric_response": {"method": "Perturbation theory in r²SCAN+rVV10 by our DFT code, on a shifted 2×2×2 mesh, with the ions' part from the harmonic modes at Γ. One soft mode can dominate that part in a cell.", "known_error": "These weren't themselves checked against measurements. In 356 oxide cells both constants were a median 2% above those of a method in VASP, whose static constant erred by about 25% against measured oxides. That one was 1.6 to 1.8 times too high for five of nine films with much La or Zr, and only 0.4 to 0.6 of the four highest measured constants, those of Nb₂O₅, SrTa₂O₆, LaLuO₃ and a bismuth borate.", "electronic_dielectric_constant": 2.81, "static_dielectric_constant": 7.06, "mean_born_charges_e": {"O": -1.82, "Pb": 2.56, "Si": 3.27}}, "run_times": ["r²SCAN+rVV10 relaxation, perturbation theory with a field and Allen–Feldman sums in our DFT code (101 atoms): 601 s on 16 vCPUs (AMD EPYC)."]}